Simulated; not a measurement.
{"material": "amorphous Al₀.₉Ta₀.₁O₁.₆ on GaN", "family": "amorphous insulators on GaN and silicon carbide", "design": {"channel": "GaN", "host": "Al", "guest": "Ta", "share": 0.1, "nitrogen": 0}, "what": "one periodic stack of amorphous Al₀.₉Ta₀.₁O₁.₆ and GaN(0001), with two interfaces", "formula": "Al43Ga120Ta5H18N120O86", "method": "Quenched from the melt with the learned potential PET-MAD, and partly relaxed in r²SCAN with the channel's inner planes held. The barriers use this stack's line-up, HSE06 edges for the channel, and dielectric-dependent PBE0 edges for the vibrating glass. The channel is two mirrored halves, whose backs are capped with hydrogen and face each other across a gap.", "check_against_measurements": {"summary": "Barriers for holes were compared with 18 photoemission values from three groups, mostly of simple oxides on GaN. A change of insulator within one group's values was 0.63 eV off, against 1.03 eV for predicting no change, but among the metal oxides alone it was hardly better than predicting no change. Barriers for electrons failed the same check (1.6 eV off, no better than no change), and oxynitrides, the interface's own dipole and the other properties are unchecked.", "properties": {"barrier for holes": {"bar": "missed, with an error in a change of 0.63 eV, where 0.5 was allowed and predicting no change gives 1.03", "least_change_taken_as_resolved": "0.65 eV"}}, "failed": {"barrier for electrons": "an error in a change of 1.63 eV, against a bar of 0.50 and 1.60 for predicting no change"}}, "known_limit": "Against 12 measured cases on GaN and SiC, ten of this method's conduction edges were within about 0.8 eV, as often high as low. MgO's was about 3 eV too low, and that of an oxide of Al and Ti 1.5 eV too high. So a change in the barrier for electrons between insulators was no better than predicting none.", "caveats": ["By our own rule, a cell is partly crystallised if its cations' strongest Bragg peak is over half a perfect crystal's. Glassy ones have 0.15 to 0.4 of it, and some lie between.", "The hybrid's gaps of these glasses can miss those of real films by about 2 eV either way. Silica's is 9.9 eV against a measured 8.9 (Afanas'ev and Stesmans, 2000), and MgO's barriers on GaN are 2.3 eV for holes and 0.1 for electrons, against a measured 1.2 and 2.8 (Supardan and colleagues, 2019)."], "against_photoemission": "This very pair wasn't compared. In the check's Al₂O₃ on GaN, the insulator's conduction edge over the channel's valence edge is 0.13 eV above the median of 3 series of measurements (whose values span 0.8 eV), and the barrier for holes is within 0.1 eV of the median of 2 series of measurements (whose values span 0.8 eV). This design may miss by another amount.", "quench_ps": 13.8, "partly_crystallised": false, "strongest_bragg_peak_of_the_cations": 0.249, "barriers_ev": {"electrons": 2.337, "holes": 1.666}, "r2scan_gap_at_one_k_point_ev": 2.232, "largest_force_left_ev_angstrom": 0.068, "structure_from_learned_potential": {"lattice_angstrom": [[9.567, 5.524, 0.0], [-9.567, 5.524, 0.0], [0.0, 0.0, 45.099]], "sites_fractional": [["Ga", 0.9948, 0.4956, 0.6228], ["Ga", 0.1651, 0.8295, 0.6181], ["Ga", 0.9935, 0.9899, 0.6235], ["Ga", 0.1645, 0.3312, 0.6224], ["Ga", 0.3278, 0.6603, 0.6193], ["Ga", 0.3348, 0.1623, 0.6231], ["Ga", 0.4985, 0.4962, 0.6228], ["Ga", 0.6628, 0.8272, 0.6225], ["Ga", 0.4966, 0.9918, 0.6198], ["Ga", 0.6613, 0.3206, 0.6239], ["Ga", 0.8324, 0.6597, 0.6218], ["Ga", 0.8347, 0.1618, 0.6226], ["N", 0.1604, 0.6579, 0.6065], ["N", 0.3325, 0.9956, 0.6063], ["N", 0.1627, 0.1606, 0.6103], ["N", 0.3305, 0.4944, 0.6071], ["N", 0.4976, 0.8251, 0.6071], ["N", 0.5016, 0.3317, 0.6084], ["N", 0.6674, 0.6641, 0.6086], ["N", 0.8298, 0.9944, 0.6083], ["N", 0.6669, 0.1586, 0.6076], ["N", 0.8263, 0.491, 0.6084], ["N", 0.9963, 0.8285, 0.6075], ["N", 0.9979, 0.3303, 0.6083], ["Ga", 0.1653, 0.6646, 0.5638], ["Ga", 0.3337, 0.0003, 0.5638], ["Ga", 0.1663, 0.1657, 0.5657], ["Ga", 0.3332, 0.4988, 0.5643], ["Ga", 0.5003, 0.8324, 0.564], ["Ga", 0.5009, 0.3335, 0.5652], ["Ga", 0.6666, 0.6663, 0.565], ["Ga", 0.8328, 0.9995, 0.5649], ["Ga", 0.6674, 0.1664, 0.5646], ["Ga", 0.8319, 0.4984, 0.565], ["Ga", 0.9988, 0.833, 0.5643], ["Ga", 0.9999, 0.3332, 0.5649], ["N", 0.0, 0.5, 0.5504], ["N", 0.1667, 0.8333, 0.5504], ["N", 0.0, 0.0, 0.5504], ["N", 0.1667, 0.3333, 0.5504], ["N", 0.3333, 0.6667, 0.5504], ["N", 0.3333, 0.1667, 0.5504], ["N", 0.5, 0.5, 0.5504], ["N", 0.6667, 0.8333, 0.5504], ["N", 0.5, 0.0, 0.5504], ["N", 0.6667, 0.3333, 0.5504], ["N", 0.8333, 0.6667, 0.5504], ["N", 0.8333, 0.1667, 0.5504], ["Ga", 0.0, 0.5, 0.507], ["Ga", 0.1667, 0.8333, 0.507], ["Ga", 0.0, 0.0, 0.507], ["Ga", 0.1667, 0.3333, 0.507], ["Ga", 0.3333, 0.6667, 0.507], ["Ga", 0.3333, 0.1667, 0.507], ["Ga", 0.5, 0.5, 0.507], ["Ga", 0.6667, 0.8333, 0.507], ["Ga", 0.5, 0.0, 0.507], ["Ga", 0.6667, 0.3333, 0.507], ["Ga", 0.8333, 0.6667, 0.507], ["Ga", 0.8333, 0.1667, 0.507], ["N", 0.1667, 0.6667, 0.4928], ["N", 0.3333, 1.0, 0.4928], ["N", 0.1667, 0.1667, 0.4928], ["N", 0.3333, 0.5, 0.4928], ["N", 0.5, 0.8333, 0.4928], ["N", 0.5, 0.3333, 0.4928], ["N", 0.6667, 0.6667, 0.4928], ["N", 0.8333, 1.0, 0.4928], ["N", 0.6667, 0.1667, 0.4928], ["N", 0.8333, 0.5, 0.4928], ["N", 0.0, 0.8333, 0.4928], ["N", 1.0, 0.3333, 0.4928], ["Ga", 0.1667, 0.6667, 0.4494], ["Ga", 0.3333, 1.0, 0.4494], ["Ga", 0.1667, 0.1667, 0.4494], ["Ga", 0.3333, 0.5, 0.4494], ["Ga", 0.5, 0.8333, 0.4494], ["Ga", 0.5, 0.3333, 0.4494], ["Ga", 0.6667, 0.6667, 0.4494], ["Ga", 0.8333, 1.0, 0.4494], ["Ga", 0.6667, 0.1667, 0.4494], ["Ga", 0.8333, 0.5, 0.4494], ["Ga", 0.0, 0.8333, 0.4494], ["Ga", 1.0, 0.3333, 0.4494], ["N", 0.0, 0.5, 0.4352], ["N", 0.1667, 0.8333, 0.4352], ["N", 0.0, 0.0, 0.4352], ["N", 0.1667, 0.3333, 0.4352], ["N", 0.3333, 0.6667, 0.4352], ["N", 0.3333, 0.1667, 0.4352], ["N", 0.5, 0.5, 0.4352], ["N", 0.6667, 0.8333, 0.4352], ["N", 0.5, 0.0, 0.4352], ["N", 0.6667, 0.3333, 0.4352], ["N", 0.8333, 0.6667, 0.4352], ["N", 0.8333, 0.1667, 0.4352], ["Ga", 0.0, 0.5, 0.3918], ["Ga", 0.1667, 0.8333, 0.3918], ["Ga", 0.0, 0.0, 0.3918], ["Ga", 0.1667, 0.3333, 0.3918], ["Ga", 0.3333, 0.6667, 0.3918], ["Ga", 0.3333, 0.1667, 0.3918], ["Ga", 0.5, 0.5, 0.3918], ["Ga", 0.6667, 0.8333, 0.3918], ["Ga", 0.5, 0.0, 0.3918], ["Ga", 0.6667, 0.3333, 0.3918], ["Ga", 0.8333, 0.6667, 0.3918], ["Ga", 0.8333, 0.1667, 0.3918], ["N", 0.1667, 0.6667, 0.3776], ["N", 0.3333, 1.0, 0.3776], ["N", 0.1667, 0.1667, 0.3776], ["N", 0.3333, 0.5, 0.3776], ["N", 0.5, 0.8333, 0.3776], ["N", 0.5, 0.3333, 0.3776], ["N", 0.6667, 0.6667, 0.3776], ["N", 0.8333, 1.0, 0.3776], ["N", 0.6667, 0.1667, 0.3776], ["N", 0.8333, 0.5, 0.3776], ["N", 0.0, 0.8333, 0.3776], ["N", 1.0, 0.3333, 0.3776], ["H", 0.3333, 1.0, 0.355], ["H", 0.1667, 0.1667, 0.355], ["H", 0.3333, 0.5, 0.355], ["H", 0.5, 0.8333, 0.355], ["H", 0.6667, 0.6667, 0.355], ["H", 0.6667, 0.1667, 0.355], ["H", 0.8333, 0.5, 0.355], ["H", 0.0, 0.8333, 0.355], ["H", 1.0, 0.3333, 0.355], ["Ga", 0.0038, 0.5016, 0.0024], ["Ga", 0.1681, 0.8373, 0.9986], ["Ga", 0.0012, 0.996, 0.0007], ["Ga", 0.1699, 0.3383, 0.0021], ["Ga", 0.3381, 0.6779, 0.0], ["Ga", 0.3391, 0.1768, 0.9995], ["Ga", 0.5061, 0.5156, 0.9999], ["Ga", 0.6713, 0.8433, 0.002], ["Ga", 0.4995, 0.0054, 0.9961], ["Ga", 0.6755, 0.3358, 0.0003], ["Ga", 0.8369, 0.6639, 0.0011], ["Ga", 0.8415, 0.1729, 0.0001], ["N", 0.1698, 0.6721, 0.014], ["N", 0.3366, 0.0072, 0.0129], ["N", 0.1688, 0.1675, 0.0136], ["N", 0.3373, 0.5087, 0.0141], ["N", 0.504, 0.8438, 0.0144], ["N", 0.5085, 0.3449, 0.0129], ["N", 0.6753, 0.6765, 0.0148], ["N", 0.8403, 0.0062, 0.0149], ["N", 0.6685, 0.1644, 0.013], ["N", 0.8363, 0.4992, 0.016], ["N", 0.0018, 0.8312, 0.0147], ["N", 0.0041, 0.3358, 0.016], ["Ga", 0.1674, 0.6678, 0.0574], ["Ga", 0.3343, 0.0007, 0.0567], ["Ga", 0.1671, 0.1663, 0.0574], ["Ga", 0.3344, 0.5018, 0.0576], ["Ga", 0.5005, 0.8355, 0.0575], ["Ga", 0.5015, 0.3351, 0.057], ["Ga", 0.6681, 0.6679, 0.0578], ["Ga", 0.8345, 0.0011, 0.0579], ["Ga", 0.6662, 0.1651, 0.0569], ["Ga", 0.8334, 0.4995, 0.0584], ["Ga", 0.0005, 0.8327, 0.0577], ["Ga", 0.0, 0.3331, 0.0585], ["N", 0.0, 0.5, 0.0718], ["N", 0.1667, 0.8333, 0.0718], ["N", 0.0, 0.0, 0.0718], ["N", 0.1667, 0.3333, 0.0718], ["N", 0.3333, 0.6667, 0.0718], ["N", 0.3333, 0.1667, 0.0718], ["N", 0.5, 0.5, 0.0718], ["N", 0.6667, 0.8333, 0.0718], ["N", 0.5, 0.0, 0.0718], ["N", 0.6667, 0.3333, 0.0718], ["N", 0.8333, 0.6667, 0.0718], ["N", 0.8333, 0.1667, 0.0718], ["Ga", 0.0, 0.5, 0.1152], ["Ga", 0.1667, 0.8333, 0.1152], ["Ga", 0.0, 0.0, 0.1152], ["Ga", 0.1667, 0.3333, 0.1152], ["Ga", 0.3333, 0.6667, 0.1152], ["Ga", 0.3333, 0.1667, 0.1152], ["Ga", 0.5, 0.5, 0.1152], ["Ga", 0.6667, 0.8333, 0.1152], ["Ga", 0.5, 0.0, 0.1152], ["Ga", 0.6667, 0.3333, 0.1152], ["Ga", 0.8333, 0.6667, 0.1152], ["Ga", 0.8333, 0.1667, 0.1152], ["N", 0.1667, 0.6667, 0.1294], ["N", 0.3333, 1.0, 0.1294], ["N", 0.1667, 0.1667, 0.1294], ["N", 0.3333, 0.5, 0.1294], ["N", 0.5, 0.8333, 0.1294], ["N", 0.5, 0.3333, 0.1294], ["N", 0.6667, 0.6667, 0.1294], ["N", 0.8333, 1.0, 0.1294], ["N", 0.6667, 0.1667, 0.1294], ["N", 0.8333, 0.5, 0.1294], ["N", 0.0, 0.8333, 0.1294], ["N", 1.0, 0.3333, 0.1294], ["Ga", 0.1667, 0.6667, 0.1728], ["Ga", 0.3333, 1.0, 0.1728], ["Ga", 0.1667, 0.1667, 0.1728], ["Ga", 0.3333, 0.5, 0.1728], ["Ga", 0.5, 0.8333, 0.1728], ["Ga", 0.5, 0.3333, 0.1728], ["Ga", 0.6667, 0.6667, 0.1728], ["Ga", 0.8333, 1.0, 0.1728], ["Ga", 0.6667, 0.1667, 0.1728], ["Ga", 0.8333, 0.5, 0.1728], ["Ga", 0.0, 0.8333, 0.1728], ["Ga", 1.0, 0.3333, 0.1728], ["N", 0.0, 0.5, 0.187], ["N", 0.1667, 0.8333, 0.187], ["N", 0.0, 0.0, 0.187], ["N", 0.1667, 0.3333, 0.187], ["N", 0.3333, 0.6667, 0.187], ["N", 0.3333, 0.1667, 0.187], ["N", 0.5, 0.5, 0.187], ["N", 0.6667, 0.8333, 0.187], ["N", 0.5, 0.0, 0.187], ["N", 0.6667, 0.3333, 0.187], ["N", 0.8333, 0.6667, 0.187], ["N", 0.8333, 0.1667, 0.187], ["Ga", 0.0, 0.5, 0.2304], ["Ga", 0.1667, 0.8333, 0.2304], ["Ga", 0.0, 0.0, 0.2304], ["Ga", 0.1667, 0.3333, 0.2304], ["Ga", 0.3333, 0.6667, 0.2304], ["Ga", 0.3333, 0.1667, 0.2304], ["Ga", 0.5, 0.5, 0.2304], ["Ga", 0.6667, 0.8333, 0.2304], ["Ga", 0.5, 0.0, 0.2304], ["Ga", 0.6667, 0.3333, 0.2304], ["Ga", 0.8333, 0.6667, 0.2304], ["Ga", 0.8333, 0.1667, 0.2304], ["N", 0.1667, 0.6667, 0.2445], ["N", 0.3333, 1.0, 0.2445], ["N", 0.1667, 0.1667, 0.2445], ["N", 0.3333, 0.5, 0.2445], ["N", 0.5, 0.8333, 0.2445], ["N", 0.5, 0.3333, 0.2445], ["N", 0.6667, 0.6667, 0.2445], ["N", 0.8333, 1.0, 0.2445], ["N", 0.6667, 0.1667, 0.2445], ["N", 0.8333, 0.5, 0.2445], ["N", 0.0, 0.8333, 0.2445], ["N", 1.0, 0.3333, 0.2445], ["H", 0.3333, 1.0, 0.2672], ["H", 0.1667, 0.1667, 0.2672], ["H", 0.3333, 0.5, 0.2672], ["H", 0.5, 0.8333, 0.2672], ["H", 0.6667, 0.6667, 0.2672], ["H", 0.6667, 0.1667, 0.2672], ["H", 0.8333, 0.5, 0.2672], ["H", 0.0, 0.8333, 0.2672], ["H", 1.0, 0.3333, 0.2672], ["O", 0.9242, 0.3977, 0.9137], ["Al", 0.0407, 0.1363, 0.8916], ["Ta", 0.266, 0.7773, 0.6865], ["O", 0.1668, 0.8505, 0.9582], ["O", 0.2711, 0.4734, 0.7131], ["O", 0.9664, 0.9527, 0.9603], ["O", 0.6011, 0.4233, 0.9289], ["O", 0.8621, 0.0211, 0.9079], ["O", 0.9723, 0.8533, 0.9009], ["O", 0.621, 0.8914, 0.7577], ["O", 0.1686, 0.3452, 0.9614], ["O", 0.6623, 0.2587, 0.6633], ["Al", 0.2757, 0.4817, 0.7531], ["O", 0.8701, 0.1761, 0.6647], ["Al", 0.6591, 0.3476, 0.7296], ["O", 0.6841, 0.7288, 0.9176], ["O", 0.7485, 0.7375, 0.7689], ["Al", 0.3737, 0.0551, 0.7345], ["O", 0.1433, 0.1106, 0.9202], ["Al", 0.3543, 0.0483, 0.8839], ["Al", 0.7987, 0.932, 0.7658], ["O", 0.1595, 0.7983, 0.6578], ["O", 0.2071, 0.026, 0.7427], ["Al", 0.0382, 0.8533, 0.7475], ["O", 0.4008, 0.3164, 0.8201], ["Al", 0.1107, 0.3085, 0.796], ["O", 0.3754, 0.7418, 0.9609], ["Al", 0.7878, 0.5659, 0.8692], ["Al", 0.3448, 0.5203, 0.6763], ["Al", 0.7619, 0.7269, 0.8094], ["O", 0.1097, 0.6597, 0.7085], ["Al", 0.2575, 0.6021, 0.8343], ["Al", 0.8359, 0.4657, 0.9404], ["O", 0.1849, 0.2524, 0.8656], ["O", 0.2629, 0.47, 0.8095], ["Al", 0.5733, 0.6345, 0.8575], ["Ta", 0.8066, 0.2805, 0.8349], ["O", 0.7188, 0.2523, 0.7496], ["O", 0.5819, 0.6158, 0.8183], ["O", 0.8457, 0.1262, 0.7595], ["O", 0.8123, 0.9312, 0.7122], ["Al", 0.9174, 0.0682, 0.687], ["O", 0.3715, 0.1564, 0.661], ["O", 0.9365, 0.7591, 0.7143], ["O", 0.9777, 0.9714, 0.7585], ["O", 0.8083, 0.9122, 0.8068], ["O", 0.205, 0.2876, 0.7625], ["O", 0.4483, 0.5257, 0.7657], ["Al", 0.7761, 0.4639, 0.7847], ["O", 0.4624, 0.9882, 0.7548], ["O", 0.0715, 0.1684, 0.7087], ["O", 0.9663, 0.0013, 0.8616], ["Al", 0.8049, 0.8549, 0.8873], ["O", 0.2909, 0.6614, 0.7594], ["O", 0.9212, 0.4835, 0.7652], ["Al", 0.8457, 0.0047, 0.9461], ["Al", 0.4942, 0.8434, 0.8724], ["O", 0.5336, 0.5932, 0.9613], ["O", 0.9563, 0.4811, 0.6632], ["Al", 0.6759, 0.5967, 0.9402], ["O", 0.6597, 0.8307, 0.6649], ["O", 0.4415, 0.956, 0.8903], ["O", 0.6411, 0.6396, 0.713], ["Al", 0.6638, 0.0711, 0.7462], ["O", 0.841, 0.6126, 0.8087], ["Al", 0.0878, 0.9312, 0.9321], ["O", 0.4973, 0.2131, 0.7167], ["Al", 0.5402, 0.7398, 0.9404], ["O", 0.4665, 0.0319, 0.9535], ["O", 0.4864, 0.5202, 0.662], ["O", 0.8132, 0.6051, 0.9615], ["O", 0.1804, 0.3718, 0.6631], ["O", 0.6883, 0.3071, 0.9594], ["O", 0.8858, 0.1731, 0.9594], ["Al", 0.4898, 0.1268, 0.6797], ["O", 0.9792, 0.4656, 0.9628], ["O", 0.9537, 0.331, 0.712], ["Ta", 0.3348, 0.8495, 0.929], ["Al", 0.4425, 0.8171, 0.749], ["Al", 0.2434, 0.4172, 0.8824], ["Al", 0.8308, 0.3168, 0.6823], ["Al", 0.9364, 0.6031, 0.6904], ["O", 0.0795, 0.7563, 0.7725], ["O", 0.9431, 0.9546, 0.6635], ["O", 0.0285, 0.8736, 0.8231], ["O", 0.6543, 0.4578, 0.7577], ["O", 0.3572, 0.3992, 0.9105], ["O", 0.3629, 0.225, 0.9587], ["Al", 0.4955, 0.3798, 0.8976], ["Al", 0.1214, 0.1284, 0.7441], ["O", 0.791, 0.7221, 0.8564], ["O", 0.4879, 0.966, 0.6609], ["O", 0.3885, 0.5481, 0.8621], ["O", 0.092, 0.4187, 0.7653], ["O", 0.4633, 0.2069, 0.9017], ["Ta", 0.7874, 0.7716, 0.6907], ["Al", 0.033, 0.7187, 0.8139], ["O", 0.1122, 0.1548, 0.8111], ["O", 0.2403, 0.0423, 0.8563], ["O", 0.0936, 0.3081, 0.9092], ["O", 0.14, 0.5008, 0.8662], ["Al", 0.2467, 0.2741, 0.9372], ["Al", 0.108, 0.6003, 0.7718], ["Al", 0.1075, 0.3387, 0.6993], ["O", 0.6584, 0.0699, 0.7063], ["O", 0.317, 0.6567, 0.6615], ["Al", 0.9074, 0.3172, 0.7513], ["O", 0.2351, 0.9396, 0.9108], ["O", 0.6377, 0.8158, 0.8682], ["O", 0.8405, 0.6617, 0.6638], ["Al", 0.5826, 0.9145, 0.6861], ["O", 0.6015, 0.4892, 0.8703], ["O", 0.3355, 0.9602, 0.7017], ["Al", 0.2511, 0.194, 0.8369], ["Al", 0.5161, 0.2248, 0.9414], ["Ta", 0.0285, 0.5605, 0.8879], ["O", 0.9593, 0.2801, 0.8166], ["O", 0.8581, 0.5735, 0.9057], ["Al", 0.426, 0.4705, 0.805], ["O", 0.6764, 0.8868, 0.9611], ["O", 0.1705, 0.6763, 0.9139], ["O", 0.7942, 0.444, 0.7048], ["O", 0.7055, 0.3141, 0.807], ["O", 0.4529, 0.7713, 0.9112], ["Al", 0.0118, 0.3389, 0.9412], ["Al", 0.053, 0.8828, 0.8643], ["Al", 0.6172, 0.5942, 0.7507], ["O", 0.0415, 0.7102, 0.86], ["O", 0.3789, 0.7722, 0.8432], ["Al", 0.9708, 0.9991, 0.8224], ["O", 0.6962, 0.121, 0.8533], ["O", 0.4404, 0.7919, 0.7092], ["O", 0.125, 0.6217, 0.8118], ["O", 0.8511, 0.4466, 0.8584]]}, "structure_after_r2scan": {"lattice_angstrom": [[9.567, 5.524, 0.0], [-9.567, 5.524, 0.0], [0.0, 0.0, 45.099]], "sites_fractional": [["Ga", 0.9941, 0.4954, 0.6229], ["Ga", 0.1649, 0.8296, 0.6181], ["Ga", 0.9926, 0.9895, 0.6235], ["Ga", 0.1638, 0.3312, 0.6225], ["Ga", 0.3271, 0.6604, 0.6196], ["Ga", 0.3341, 0.162, 0.6232], ["Ga", 0.4979, 0.4962, 0.623], ["Ga", 0.6621, 0.8275, 0.6225], ["Ga", 0.4962, 0.9918, 0.6199], ["Ga", 0.6607, 0.3202, 0.6239], ["Ga", 0.8316, 0.6595, 0.6219], ["Ga", 0.8341, 0.1616, 0.6227], ["N", 0.1599, 0.6578, 0.6066], ["N", 0.3322, 0.9955, 0.6062], ["N", 0.1622, 0.1606, 0.6103], ["N", 0.33, 0.4946, 0.6072], ["N", 0.4967, 0.8251, 0.6072], ["N", 0.5013, 0.3316, 0.6085], ["N", 0.6669, 0.6642, 0.6087], ["N", 0.8293, 0.9945, 0.6082], ["N", 0.6664, 0.1585, 0.6076], ["N", 0.8257, 0.491, 0.6084], ["N", 0.9959, 0.8281, 0.6075], ["N", 0.9973, 0.3303, 0.6083], ["Ga", 0.1654, 0.6647, 0.5639], ["Ga", 0.3337, 0.0003, 0.5638], ["Ga", 0.1662, 0.1658, 0.5658], ["Ga", 0.3331, 0.4989, 0.5644], ["Ga", 0.5002, 0.8325, 0.5641], ["Ga", 0.501, 0.3336, 0.5653], ["Ga", 0.6666, 0.6663, 0.5651], ["Ga", 0.8327, 0.9997, 0.5649], ["Ga", 0.6674, 0.1664, 0.5646], ["Ga", 0.8319, 0.4984, 0.5651], ["Ga", 0.9988, 0.833, 0.5644], ["Ga", 0.9998, 0.3333, 0.565], ["N", 0.0, 0.5, 0.5504], ["N", 0.1667, 0.8333, 0.5504], ["N", 0.0, 0.0, 0.5504], ["N", 0.1667, 0.3333, 0.5504], ["N", 0.3333, 0.6667, 0.5504], ["N", 0.3333, 0.1667, 0.5504], ["N", 0.5, 0.5, 0.5504], ["N", 0.6667, 0.8333, 0.5504], ["N", 0.5, 0.0, 0.5504], ["N", 0.6667, 0.3333, 0.5504], ["N", 0.8333, 0.6667, 0.5504], ["N", 0.8333, 0.1667, 0.5504], ["Ga", 0.0, 0.5, 0.507], ["Ga", 0.1667, 0.8333, 0.507], ["Ga", 0.0, 0.0, 0.507], ["Ga", 0.1667, 0.3333, 0.507], ["Ga", 0.3333, 0.6667, 0.507], ["Ga", 0.3333, 0.1667, 0.507], ["Ga", 0.5, 0.5, 0.507], ["Ga", 0.6667, 0.8333, 0.507], ["Ga", 0.5, 0.0, 0.507], ["Ga", 0.6667, 0.3333, 0.507], ["Ga", 0.8333, 0.6667, 0.507], ["Ga", 0.8333, 0.1667, 0.507], ["N", 0.1667, 0.6667, 0.4928], ["N", 0.3333, 1.0, 0.4928], ["N", 0.1667, 0.1667, 0.4928], ["N", 0.3333, 0.5, 0.4928], ["N", 0.5, 0.8333, 0.4928], ["N", 0.5, 0.3333, 0.4928], ["N", 0.6667, 0.6667, 0.4928], ["N", 0.8333, 1.0, 0.4928], ["N", 0.6667, 0.1667, 0.4928], ["N", 0.8333, 0.5, 0.4928], ["N", 0.0, 0.8333, 0.4928], ["N", 1.0, 0.3333, 0.4928], ["Ga", 0.1667, 0.6667, 0.4494], ["Ga", 0.3333, 1.0, 0.4494], ["Ga", 0.1667, 0.1667, 0.4494], ["Ga", 0.3333, 0.5, 0.4494], ["Ga", 0.5, 0.8333, 0.4494], ["Ga", 0.5, 0.3333, 0.4494], ["Ga", 0.6667, 0.6667, 0.4494], ["Ga", 0.8333, 1.0, 0.4494], ["Ga", 0.6667, 0.1667, 0.4494], ["Ga", 0.8333, 0.5, 0.4494], ["Ga", 0.0, 0.8333, 0.4494], ["Ga", 1.0, 0.3333, 0.4494], ["N", 0.0, 0.5, 0.4352], ["N", 0.1667, 0.8333, 0.4352], ["N", 0.0, 0.0, 0.4352], ["N", 0.1667, 0.3333, 0.4352], ["N", 0.3333, 0.6667, 0.4352], ["N", 0.3333, 0.1667, 0.4352], ["N", 0.5, 0.5, 0.4352], ["N", 0.6667, 0.8333, 0.4352], ["N", 0.5, 0.0, 0.4352], ["N", 0.6667, 0.3333, 0.4352], ["N", 0.8333, 0.6667, 0.4352], ["N", 0.8333, 0.1667, 0.4352], ["Ga", 0.0, 0.5, 0.3918], ["Ga", 0.1667, 0.8333, 0.3918], ["Ga", 0.0, 0.0, 0.3918], ["Ga", 0.1667, 0.3333, 0.3918], ["Ga", 0.3333, 0.6667, 0.3918], ["Ga", 0.3333, 0.1667, 0.3918], ["Ga", 0.5, 0.5, 0.3918], ["Ga", 0.6667, 0.8333, 0.3918], ["Ga", 0.5, 0.0, 0.3918], ["Ga", 0.6667, 0.3333, 0.3918], ["Ga", 0.8333, 0.6667, 0.3918], ["Ga", 0.8333, 0.1667, 0.3918], ["N", 0.1667, 0.6667, 0.3776], ["N", 0.3333, 1.0, 0.3776], ["N", 0.1667, 0.1667, 0.3776], ["N", 0.3333, 0.5, 0.3776], ["N", 0.5, 0.8333, 0.3776], ["N", 0.5, 0.3333, 0.3776], ["N", 0.6667, 0.6667, 0.3776], ["N", 0.8333, 1.0, 0.3776], ["N", 0.6667, 0.1667, 0.3776], ["N", 0.8333, 0.5, 0.3776], ["N", 0.0, 0.8333, 0.3776], ["N", 1.0, 0.3333, 0.3776], ["H", 0.3333, 1.0, 0.355], ["H", 0.1667, 0.1667, 0.355], ["H", 0.3333, 0.5, 0.355], ["H", 0.5, 0.8333, 0.355], ["H", 0.6667, 0.6667, 0.355], ["H", 0.6667, 0.1667, 0.355], ["H", 0.8333, 0.5, 0.355], ["H", 0.0, 0.8333, 0.355], ["H", 1.0, 0.3333, 0.355], ["Ga", 0.0029, 0.5032, 0.0024], ["Ga", 0.1671, 0.8391, 0.9987], ["Ga", 0.9993, 0.9968, 0.0006], ["Ga", 0.1685, 0.3393, 0.0018], ["Ga", 0.337, 0.6789, 0.9998], ["Ga", 0.3377, 0.1776, 0.9994], ["Ga", 0.5052, 0.5165, 0.9998], ["Ga", 0.6698, 0.8442, 0.0019], ["Ga", 0.4987, 0.0071, 0.996], ["Ga", 0.6745, 0.337, 0.0002], ["Ga", 0.8357, 0.6651, 0.0011], ["Ga", 0.8405, 0.1741, 0.0001], ["N", 0.1692, 0.6737, 0.0139], ["N", 0.3358, 0.0084, 0.013], ["N", 0.1674, 0.1685, 0.0135], ["N", 0.3364, 0.5096, 0.0139], ["N", 0.5029, 0.8447, 0.0144], ["N", 0.5077, 0.3458, 0.0129], ["N", 0.6743, 0.6776, 0.0148], ["N", 0.8391, 0.0073, 0.0149], ["N", 0.668, 0.1661, 0.0131], ["N", 0.8355, 0.5006, 0.016], ["N", 0.0007, 0.8326, 0.0147], ["N", 0.0032, 0.3371, 0.016], ["Ga", 0.1673, 0.668, 0.0573], ["Ga", 0.3342, 0.0009, 0.0566], ["Ga", 0.1668, 0.1664, 0.0573], ["Ga", 0.3342, 0.5019, 0.0575], ["Ga", 0.5003, 0.8356, 0.0574], ["Ga", 0.5015, 0.3353, 0.0569], ["Ga", 0.6681, 0.6681, 0.0577], ["Ga", 0.8343, 0.0012, 0.0578], ["Ga", 0.6661, 0.1652, 0.0568], ["Ga", 0.8332, 0.4997, 0.0584], ["Ga", 0.0003, 0.8329, 0.0576], ["Ga", 0.9999, 0.3333, 0.0584], ["N", 0.0, 0.5, 0.0718], ["N", 0.1667, 0.8333, 0.0718], ["N", 0.0, 0.0, 0.0718], ["N", 0.1667, 0.3333, 0.0718], ["N", 0.3333, 0.6667, 0.0718], ["N", 0.3333, 0.1667, 0.0718], ["N", 0.5, 0.5, 0.0718], ["N", 0.6667, 0.8333, 0.0718], ["N", 0.5, 0.0, 0.0718], ["N", 0.6667, 0.3333, 0.0718], ["N", 0.8333, 0.6667, 0.0718], ["N", 0.8333, 0.1667, 0.0718], ["Ga", 0.0, 0.5, 0.1152], ["Ga", 0.1667, 0.8333, 0.1152], ["Ga", 0.0, 0.0, 0.1152], ["Ga", 0.1667, 0.3333, 0.1152], ["Ga", 0.3333, 0.6667, 0.1152], ["Ga", 0.3333, 0.1667, 0.1152], ["Ga", 0.5, 0.5, 0.1152], ["Ga", 0.6667, 0.8333, 0.1152], ["Ga", 0.5, 0.0, 0.1152], ["Ga", 0.6667, 0.3333, 0.1152], ["Ga", 0.8333, 0.6667, 0.1152], ["Ga", 0.8333, 0.1667, 0.1152], ["N", 0.1667, 0.6667, 0.1294], ["N", 0.3333, 1.0, 0.1294], ["N", 0.1667, 0.1667, 0.1294], ["N", 0.3333, 0.5, 0.1294], ["N", 0.5, 0.8333, 0.1294], ["N", 0.5, 0.3333, 0.1294], ["N", 0.6667, 0.6667, 0.1294], ["N", 0.8333, 1.0, 0.1294], ["N", 0.6667, 0.1667, 0.1294], ["N", 0.8333, 0.5, 0.1294], ["N", 0.0, 0.8333, 0.1294], ["N", 1.0, 0.3333, 0.1294], ["Ga", 0.1667, 0.6667, 0.1728], ["Ga", 0.3333, 1.0, 0.1728], ["Ga", 0.1667, 0.1667, 0.1728], ["Ga", 0.3333, 0.5, 0.1728], ["Ga", 0.5, 0.8333, 0.1728], ["Ga", 0.5, 0.3333, 0.1728], ["Ga", 0.6667, 0.6667, 0.1728], ["Ga", 0.8333, 1.0, 0.1728], ["Ga", 0.6667, 0.1667, 0.1728], ["Ga", 0.8333, 0.5, 0.1728], ["Ga", 0.0, 0.8333, 0.1728], ["Ga", 1.0, 0.3333, 0.1728], ["N", 0.0, 0.5, 0.187], ["N", 0.1667, 0.8333, 0.187], ["N", 0.0, 0.0, 0.187], ["N", 0.1667, 0.3333, 0.187], ["N", 0.3333, 0.6667, 0.187], ["N", 0.3333, 0.1667, 0.187], ["N", 0.5, 0.5, 0.187], ["N", 0.6667, 0.8333, 0.187], ["N", 0.5, 0.0, 0.187], ["N", 0.6667, 0.3333, 0.187], ["N", 0.8333, 0.6667, 0.187], ["N", 0.8333, 0.1667, 0.187], ["Ga", 0.0, 0.5, 0.2304], ["Ga", 0.1667, 0.8333, 0.2304], ["Ga", 0.0, 0.0, 0.2304], ["Ga", 0.1667, 0.3333, 0.2304], ["Ga", 0.3333, 0.6667, 0.2304], ["Ga", 0.3333, 0.1667, 0.2304], ["Ga", 0.5, 0.5, 0.2304], ["Ga", 0.6667, 0.8333, 0.2304], ["Ga", 0.5, 0.0, 0.2304], ["Ga", 0.6667, 0.3333, 0.2304], ["Ga", 0.8333, 0.6667, 0.2304], ["Ga", 0.8333, 0.1667, 0.2304], ["N", 0.1667, 0.6667, 0.2445], ["N", 0.3333, 1.0, 0.2445], ["N", 0.1667, 0.1667, 0.2445], ["N", 0.3333, 0.5, 0.2445], ["N", 0.5, 0.8333, 0.2445], ["N", 0.5, 0.3333, 0.2445], ["N", 0.6667, 0.6667, 0.2445], ["N", 0.8333, 1.0, 0.2445], ["N", 0.6667, 0.1667, 0.2445], ["N", 0.8333, 0.5, 0.2445], ["N", 0.0, 0.8333, 0.2445], ["N", 1.0, 0.3333, 0.2445], ["H", 0.3333, 1.0, 0.2672], ["H", 0.1667, 0.1667, 0.2672], ["H", 0.3333, 0.5, 0.2672], ["H", 0.5, 0.8333, 0.2672], ["H", 0.6667, 0.6667, 0.2672], ["H", 0.6667, 0.1667, 0.2672], ["H", 0.8333, 0.5, 0.2672], ["H", 0.0, 0.8333, 0.2672], ["H", 1.0, 0.3333, 0.2672], ["O", 0.9204, 0.4008, 0.9139], ["Al", 0.0366, 0.1376, 0.8916], ["Ta", 0.2623, 0.7757, 0.6871], ["O", 0.1629, 0.8531, 0.9583], ["O", 0.2672, 0.4734, 0.7132], ["O", 0.9625, 0.9545, 0.9602], ["O", 0.5958, 0.4266, 0.9293], ["O", 0.8577, 0.0231, 0.9078], ["O", 0.9691, 0.8557, 0.901], ["O", 0.6177, 0.8907, 0.7574], ["O", 0.1646, 0.3465, 0.9612], ["O", 0.6612, 0.2585, 0.6633], ["Al", 0.2708, 0.4818, 0.7532], ["O", 0.8695, 0.1764, 0.6647], ["Al", 0.6549, 0.3474, 0.7297], ["O", 0.6805, 0.7317, 0.9175], ["O", 0.7436, 0.7373, 0.7692], ["Al", 0.3699, 0.0554, 0.7346], ["O", 0.1394, 0.1129, 0.9204], ["Al", 0.3503, 0.0522, 0.884], ["Al", 0.7945, 0.932, 0.7662], ["O", 0.16, 0.7989, 0.6578], ["O", 0.2022, 0.0256, 0.7424], ["Al", 0.0341, 0.8541, 0.7477], ["O", 0.3962, 0.3183, 0.82], ["Al", 0.1045, 0.3101, 0.7962], ["O", 0.3729, 0.7432, 0.9607], ["Al", 0.7836, 0.5689, 0.8693], ["Al", 0.3432, 0.5203, 0.6767], ["Al", 0.7563, 0.7274, 0.8097], ["O", 0.1045, 0.6595, 0.7087], ["Al", 0.2529, 0.6035, 0.8349], ["Al", 0.8339, 0.4688, 0.9404], ["O", 0.1803, 0.254, 0.8656], ["O", 0.2577, 0.4717, 0.8098], ["Al", 0.5669, 0.6366, 0.8578], ["Ta", 0.7998, 0.2823, 0.8352], ["O", 0.7148, 0.2523, 0.7495], ["O", 0.576, 0.6176, 0.8187], ["O", 0.8414, 0.1258, 0.7598], ["O", 0.8086, 0.9302, 0.7119], ["Al", 0.9152, 0.0669, 0.6868], ["O", 0.3698, 0.1547, 0.661], ["O", 0.931, 0.7586, 0.7148], ["O", 0.9733, 0.9716, 0.7586], ["O", 0.8039, 0.9123, 0.8071], ["O", 0.1996, 0.288, 0.7625], ["O", 0.4434, 0.5261, 0.766], ["Al", 0.771, 0.4647, 0.785], ["O", 0.4595, 0.9883, 0.7546], ["O", 0.068, 0.1681, 0.7087], ["O", 0.962, 0.0026, 0.8616], ["Al", 0.8004, 0.8573, 0.887], ["O", 0.2869, 0.6621, 0.7595], ["O", 0.9163, 0.4832, 0.7659], ["Al", 0.842, 0.0069, 0.9459], ["Al", 0.4916, 0.8485, 0.8723], ["O", 0.5333, 0.5978, 0.9615], ["O", 0.9538, 0.4811, 0.6632], ["Al", 0.6744, 0.6007, 0.94], ["O", 0.6567, 0.8315, 0.6648], ["O", 0.4376, 0.9597, 0.8904], ["O", 0.6351, 0.6393, 0.7133], ["Al", 0.6601, 0.0711, 0.7463], ["O", 0.8361, 0.6141, 0.8088], ["Al", 0.0845, 0.9334, 0.9321], ["O", 0.4938, 0.2126, 0.7165], ["Al", 0.5368, 0.7426, 0.9405], ["O", 0.4647, 0.0358, 0.9538], ["O", 0.4849, 0.5201, 0.6622], ["O", 0.811, 0.6078, 0.9615], ["O", 0.1793, 0.372, 0.6632], ["O", 0.6857, 0.3105, 0.9592], ["O", 0.8829, 0.1751, 0.9594], ["Al", 0.4885, 0.1263, 0.6798], ["O", 0.9775, 0.4682, 0.9628], ["O", 0.9508, 0.3314, 0.7122], ["Ta", 0.3326, 0.8528, 0.9289], ["Al", 0.4392, 0.8174, 0.7491], ["Al", 0.237, 0.4181, 0.8824], ["Al", 0.8287, 0.3169, 0.6826], ["Al", 0.9323, 0.602, 0.6905], ["O", 0.0746, 0.7564, 0.7725], ["O", 0.9414, 0.9541, 0.6634], ["O", 0.026, 0.8758, 0.8231], ["O", 0.6501, 0.4582, 0.7576], ["O", 0.3514, 0.4013, 0.9107], ["O", 0.3598, 0.2278, 0.9589], ["Al", 0.491, 0.3835, 0.898], ["Al", 0.1171, 0.1286, 0.7442], ["O", 0.7879, 0.7253, 0.8566], ["O", 0.4866, 0.9666, 0.6609], ["O", 0.3818, 0.5497, 0.8622], ["O", 0.0879, 0.4203, 0.7655], ["O", 0.4592, 0.2106, 0.9018], ["Ta", 0.7825, 0.7696, 0.691], ["Al", 0.0284, 0.7203, 0.8136], ["O", 0.1069, 0.157, 0.8114], ["O", 0.2358, 0.045, 0.8566], ["O", 0.0865, 0.3086, 0.909], ["O", 0.1329, 0.5002, 0.8663], ["Al", 0.2433, 0.2756, 0.9374], ["Al", 0.104, 0.6005, 0.7722], ["Al", 0.104, 0.3381, 0.6992], ["O", 0.6558, 0.0699, 0.7063], ["O", 0.3154, 0.6567, 0.6617], ["Al", 0.9031, 0.3175, 0.7516], ["O", 0.2331, 0.944, 0.9111], ["O", 0.6331, 0.8183, 0.868], ["O", 0.8385, 0.6616, 0.6639], ["Al", 0.58, 0.9145, 0.6862], ["O", 0.5973, 0.4933, 0.8708], ["O", 0.3329, 0.9591, 0.7019], ["Al", 0.2467, 0.1962, 0.8369], ["Al", 0.5132, 0.2279, 0.9415], ["Ta", 0.0246, 0.5639, 0.8879], ["O", 0.9526, 0.2829, 0.8165], ["O", 0.8537, 0.5754, 0.9059], ["Al", 0.4206, 0.4724, 0.8053], ["O", 0.6735, 0.8896, 0.9612], ["O", 0.1685, 0.6798, 0.9138], ["O", 0.7906, 0.4432, 0.7049], ["O", 0.6974, 0.315, 0.8074], ["O", 0.4528, 0.7777, 0.9112], ["Al", 0.0076, 0.3409, 0.941], ["Al", 0.0486, 0.8849, 0.8644], ["Al", 0.6125, 0.5945, 0.751], ["O", 0.0362, 0.7122, 0.8605], ["O", 0.3723, 0.774, 0.844], ["Al", 0.9667, 0.0001, 0.8223], ["O", 0.6879, 0.1231, 0.8536], ["O", 0.4379, 0.7913, 0.7092], ["O", 0.1212, 0.6241, 0.8121], ["O", 0.8462, 0.4496, 0.8585]]}, "definitions": "The barrier for holes is the channel's valence edge less the insulator's, and that for electrons is the insulator's conduction edge less the channel's. By our own rule, the glass's valence edge passes over one filled level for every 20 anions, which in oxides usually puts it 0.2 to 0.7 eV under the highest, and with nitrogen can put it further. Its conduction edge passes over up to as many empty levels that are spread over fewer than ten atoms.", "run_times": ["r²SCAN and HSE06 on the channel's crystal (4 atoms): 11 s on 16 vCPUs (Intel Xeon).", "melt, quench and vibrations of the glass with PET-MAD, 6 runs (120 atoms): 1,662 to 2,682 s each on 4 vCPUs (AMD EPYC).", "r²SCAN relaxation of the glass in the DFT code, 6 runs (120 atoms): 97 to 299 s each on 16 vCPUs (AMD EPYC, Intel Xeon).", "levels of the glass in the DFT code, once with HSE06 and twice with dielectric-dependent PBE0, 6 runs (120 atoms): 149 to 371 s each on 16 vCPUs (AMD EPYC, Intel Xeon).", "melt and quench of the insulator on the channel with PET-MAD, 10 runs (302 atoms): 1,329 to 1,986 s each on 16 vCPUs (AMD EPYC).", "r²SCAN relaxation of the stack in the DFT code, 10 runs (392 atoms): 284 to 686 s each on 16 vCPUs (AMD EPYC, Intel Xeon)."]}